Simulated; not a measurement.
{"formula": "DyRh2Ge2", "space_group": "I4/mmm", "property": "surface energy and work function", "of": {"face": "(0 0 1)", "termination": "half a plane of Dy, with Ge at 1.25 Å beneath it as cut"}, "method": {"name": "r²SCAN on a slab", "program": "our DFT code", "known_error": "In our r²SCAN tests, work functions were 0.2 eV too low on average and up to 0.7 (37 faces of 16 crystals), and five elements' mean surface energies within 21% of measurement; compounds' are untested."}, "notes": ["The surface stress is rough: in our test on one face of a metal, it went from 0.8 to 1.9 N/m with the mesh and the thickness.", "The cut leaves half of one plane on each side, and a face that ends in a whole plane can have very different values.", "The cut breaks 23.8 Dy–Ge (3.16 Å), 23.8 Dy–Rh (3.29 Å) and 5.9 Ge–Ge (2.50 Å) bonds per nm², for the two new faces together.", "The slab is bare and stoichiometric. A learned potential (PET-OMat) chose its cut and starting positions, from which r²SCAN relaxed it. A reconstruction may have been missed, and no other thickness was tried.", "The remaining notes are on the crystal's structure and ground state.", "Dy is calculated as trivalent, with its 4f electrons held in the core, so their moment and levels are left out. Its PAW file is pslibrary's, regenerated with an added f projector that was set by agreement with VASP."], "structure": {"cell": {"a": 4.103, "c": 10.281}, "sites": [["Dy", "2a", 0, 0, 0], ["Rh", "4d", 0, 0.5, 0.25], ["Ge", "4e", 0, 0, 0.3783]], "relaxed_in": "r²SCAN", "starting_structure": "a calculated one from the Materials Project", "slab": {"atoms": 30, "thickness_A": 15.4, "surface_cell": {"a": 5.8, "b": 5.8, "gamma": 90.0}}}, "values": {"surface_energy_J_per_m2": 1.34, "work_function_eV": 2.72, "tensile_surface_stress_averaged_over_directions_N_per_m": 0.4, "outer_atoms_move_out_from_slab_middle_A": {"Dy": -0.59}}, "ground_state": {"method": "r²SCAN", "program": "our DFT code", "energy_above_hull_meV_per_atom": 0, "magnetic_order_without_4f_moments": "none"}, "notes_on_the_results": {"notes": ["Another cut of this face gives 1.28 J/m², as the mean of its two sides."]}, "run_times": {"this_property": ["The learned potential PET-OMat, first guess at the structure, which DFT may not use (5 atoms): 7 s on 4 vCPUs (Intel Xeon).", "The learned potential PET-OMat, screening and relaxations of candidate slabs, 3 runs (at most 112 atoms): from 33 s (1 face) to 2.2 min (13 faces) on 16 vCPUs (AMD EPYC), summing to 3.4 min.", "Our DFT code, r²SCAN relaxation in a fixed cell, 5 runs (cell with vacuum): from 18 s (15 atoms, 81 k-points, 5 steps) to 64 s (20 atoms, 81 k-points, 5 steps) on 16 vCPUs, summing to 3.2 min.", "Our DFT code, r²SCAN single point, 4 runs: from 66 s (5 atoms, 2,548 k-points) to 2.1 min (5 atoms, 2,450 k-points) on 4 vCPUs (Intel Xeon), summing to 6.4 min.", "Our DFT code, r²SCAN single point, 6 runs: from 28 s (10 atoms, 1,300 k-points) to 87 s (20 atoms, 196 k-points, cell with vacuum) on 16 vCPUs, summing to 5.0 min.", "Together these used 3.5 vCPU-hours.", "These runs were for 5 cuts of its faces together."]}}